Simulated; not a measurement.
{"formula": "BaMg2F6", "space_group": "P4/mmm", "property": "spin–orbit splittings at the band edges", "method": {"name": "r²SCAN with spin–orbit coupling", "program": "dft", "known_error": "In our tests on 11 semiconductors with no atom heavier than tellurium, r²SCAN's split-off energies were typically 5% under the measured ones (in Carrier and Wei, arXiv:cond-mat/0403409), while its gaps are usually too narrow, and its spin splittings have had only one test against measurement (Sakano et al., arXiv:1205.3005)."}, "notes": ["The bands, and so the gap, were made self-consistent with spin–orbit coupling, with no atom moved.", "The crystal has an inversion, which with time reversal keeps every level twofold, so no band's spins are split.", "The remaining notes are on the crystal's structure and ground state.", "The gap of a halide in r²SCAN is typically 25 to 35% too narrow, by our tests."], "structure": {"cell": {"a": 3.951, "c": 8.314}, "sites": [["Ba", "1a", 0, 0, 0], ["Mg", "2h", 0.5, 0.5, 0.2761], ["F", "1c", 0.5, 0.5, 0], ["F", "1d", 0.5, 0.5, 0.5], ["F", "4i", 0, 0.5, 0.2277]], "relaxed_in": "r²SCAN", "starting_structure": "a calculated one, made by putting other elements into a structure from the Materials Project or the Crystallography Open Database and relaxing it with the learned potential PET-OMat"}, "values": {"r²SCAN_gap_without_the_coupling_eV": 8.07, "r²SCAN_gap_with_the_coupling_eV": 8.05, "valence_top_at": "M", "conduction_bottom_at": "Γ", "valence_spin_splitting_meV": 0, "valence_spin_splitting_coefficient_α_eV_Å": 0, "conduction_spin_splitting_meV": 0, "conduction_spin_splitting_coefficient_α_eV_Å": 0}, "ground_state": {"method": "r²SCAN", "program": "dft", "energy_above_hull_meV_per_atom": 44, "magnetic_order": "none"}, "notes_on_the_results": {"notes": ["Without the coupling, neither edge is a threefold level that lies clear of the other bands, so no split-off energy is given."]}, "run_times": {"this_property": ["r²SCAN+SOC single point with band energies (9 atoms, 64 k-points, with a search for the band edges over many further k-points): 12 s on 16 vCPUs (AMD EPYC)."]}}